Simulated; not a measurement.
{"material": "amorphous Ta₇₁Si₂₄Ga₅ oxide", "nominal_atomic_percent": {"Ga": 1.5, "O": 69.97, "Si": 7.21, "Ta": 21.32}, "how_its_cells_were_made": "The learned potential PET-MAD-S 1.6 cooled 6 melts of about 101 atoms (starting temperature 4200 to 4500 K) at 93 to 98 K/ps, with its pressure corrected to DFT's, to 45% of their starting temperature, and then to 300 K in a few ps. VASP, in r²SCAN+rVV10 without spin, then relaxed each glass's atoms and volume at 0 K. Springs kept the hot anions from pairing. So fast a quench leaves more disorder than a real glass has, and the composition may really crystallise or unmix.", "cell": "Number 1 of 6. One cell's values scatter about the glass's.", "atoms_in_the_cell": {"Ga": 1, "O": 68, "Si": 7, "Ta": 21}, "structure": {"method": "A learned potential's quench, last relaxed in r²SCAN+rVV10 by our DFT code.", "cubic_cell_side_angstrom": 10.908, "positions_angstrom": {"Ga": [[6.38, 8.91, 1.86]], "O": [[5.74, 9.98, 4.56], [2.39, 5.88, 10.74], [3.7, 9.13, 6.78], [3.11, 5.5, 4.4], [6.07, 3.68, 5.71], [4.27, 1.19, 0.38], [0.6, 0.36, 5.08], [2.56, 8.38, 1.91], [10.69, 4.35, 1.79], [0.38, 1.56, 2.42], [1.59, 2.9, 4.79], [4.32, 3.81, 0.97], [0.63, 1.27, 9.47], [10.66, 10.66, 0.55], [9.5, 5.54, 10.4], [5.05, 6.44, 6.68], [5.06, 6.61, 10.67], [0.54, 6.66, 9.22], [3.37, 7.47, 8.92], [1.77, 8.68, 10.38], [4.44, 7.84, 4.49], [1.66, 7.98, 4.65], [8.01, 9.76, 8.88], [9.5, 9.45, 5.41], [6.0, 4.44, 3.03], [6.42, 5.09, 8.32], [9.11, 6.1, 7.45], [2.32, 1.75, 7.49], [0.39, 9.52, 3.05], [8.62, 3.48, 8.37], [8.6, 2.96, 5.72], [7.14, 9.09, 0.28], [3.11, 10.68, 8.84], [4.06, 6.52, 1.91], [6.48, 7.06, 2.32], [3.34, 3.86, 6.35], [10.63, 2.28, 7.21], [6.97, 9.89, 6.52], [1.25, 3.75, 8.81], [7.09, 7.76, 5.18], [0.19, 5.11, 4.57], [4.97, 10.3, 2.16], [3.31, 1.93, 2.72], [8.28, 3.12, 2.61], [10.91, 7.39, 1.04], [1.98, 2.59, 0.52], [1.7, 5.84, 6.99], [7.96, 0.93, 4.39], [4.48, 0.99, 5.88], [2.88, 10.81, 4.06], [8.8, 5.84, 2.09], [7.32, 7.08, 9.44], [9.69, 2.61, 0.18], [1.6, 6.16, 2.56], [9.71, 7.29, 3.86], [8.23, 1.04, 7.51], [5.81, 1.97, 3.7], [7.09, 4.62, 0.44], [3.93, 5.15, 8.63], [1.0, 9.25, 7.01], [2.3, 10.71, 1.14], [4.31, 9.22, 0.03], [9.5, 8.19, 10.07], [4.89, 2.71, 8.18], [7.78, 9.21, 3.04], [5.77, 0.27, 8.38], [7.9, 5.1, 4.45], [5.72, 8.38, 8.04]], "Si": [[0.98, 2.22, 8.23], [3.48, 2.43, 1.14], [3.92, 10.57, 0.85], [10.42, 6.94, 10.44], [7.93, 8.55, 9.93], [9.01, 2.43, 7.18], [7.23, 10.74, 7.9]], "Ta": [[7.31, 3.11, 4.29], [10.75, 5.9, 2.88], [4.14, 1.06, 7.7], [0.86, 9.3, 1.23], [0.42, 9.41, 5.1], [7.82, 10.08, 4.72], [5.37, 6.72, 8.78], [0.33, 1.58, 0.43], [1.6, 1.38, 3.78], [5.53, 5.2, 1.49], [2.47, 9.08, 8.21], [4.69, 0.5, 3.98], [2.02, 5.46, 8.88], [2.97, 7.23, 3.51], [3.3, 7.48, 0.25], [8.33, 5.32, 8.76], [5.45, 8.3, 6.09], [4.98, 4.26, 7.06], [8.86, 4.11, 1.15], [1.85, 4.73, 5.45], [7.9, 6.76, 3.7]]}}, "density": {"method": "The volume that VASP's r²SCAN+rVV10 gave after the learned potential's quench.", "known_error": "It was 4% from the measured density (root mean square) in 45 oxide glasses and dense films.", "g_per_cm3": 6.59}, "thermal_conductivity": {"method": "Calculated by the harmonic theory of Allen and Feldman, in r²SCAN+rVV10 without spin, by our plane-wave PAW DFT code. That relaxed the cell's atoms again at its volume, to 0.003 eV/Å, and found its force constants by perturbation theory, at 500 eV and Γ. They were interpolated to 4×4×4 wavevectors, with the long-ranged forces of the Born charges. A mode's diffusivity sums its couplings to the others by the heat flux, and we gave that sum's delta function a Gaussian's standard deviation of 1.3 meV, which is four spacings of the lower half of the modes. The modes have Bose–Einstein statistics, and the structure is frozen at every temperature. Anharmonicity, the long free paths of sound waves, any electrons' heat and a film's interfaces are left out.", "known_error": "It usually reads low, and it failed its check on films. For about 55 bulk oxide glasses at room temperature, it gave a median 0.8 of the measured value, and 0.65 to 1.1 for eight in ten. About a quarter of those were measured as diffusivities, which we multiplied by our own heat capacities. For 19 oxide and nitride films the median was 0.8 too, but that range was 0.5 to 1.6, and it predicted the changes between one laboratory's films no better than assuming none. In–Zn and In–Ga–Zn oxides read 0.45 to 0.75, and no oxide of Hf or Zr could be checked. Other temperatures are nearly unchecked, and the cold values can be much lower still, as Si₃N₄'s was at 100 K.", "cautions": ["Some of these results are doubtful; see the notes after them."], "at_300_k_w_per_m_k": 0.658, "along_x_y_and_z_at_300_k_w_per_m_k": [0.711, 0.64, 0.622], "by_temperature_w_per_m_k": {"100 K": 0.342, "150 K": 0.459, "200 K": 0.544, "250 K": 0.609, "300 K": 0.658, "400 K": 0.724, "500 K": 0.765, "600 K": 0.791}, "notes_on_the_results": {"cautions": ["In this cell, some interpolated modes away from Γ are imaginary, and are left out."]}}, "dielectric_response": {"method": "Perturbation theory in r²SCAN+rVV10 by our DFT code, on a shifted 2×2×2 mesh, with the ions' part from the harmonic modes at Γ. One soft mode can dominate that part in a cell.", "known_error": "These weren't themselves checked against measurements. In 356 oxide cells both constants were a median 2% above those of a method in VASP, whose static constant erred by about 25% against measured oxides. That one was 1.6 to 1.8 times too high for five of nine films with much La or Zr, and only 0.4 to 0.6 of the four highest measured constants, those of Nb₂O₅, SrTa₂O₆, LaLuO₃ and a bismuth borate.", "electronic_dielectric_constant": 3.85, "static_dielectric_constant": 18.4, "mean_born_charges_e": {"Ga": 3.16, "O": -2.27, "Si": 3.86, "Ta": 5.91}}, "run_times": ["r²SCAN+rVV10 relaxation, perturbation theory with a field and Allen–Feldman sums in our DFT code (97 atoms): 510 s on 16 vCPUs (AMD EPYC)."]}